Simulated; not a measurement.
{"formula": "HfNb2Sn", "space_group": "P4/mmm", "property": "optical response and colour of a metal", "method": {"name": "r²SCAN", "program": "dft", "known_error": "In our tests on 21 metals, its reflectance near 633 nm missed the measured one by 4 percentage points in the median, but by 19 to 28 in copper, TiN and AuAl₂, and in an earlier test by 38 in VN."}, "notes": ["The spectrum is that of independent particles, without local fields or spin–orbit coupling. The free electrons' damping isn't calculated, but taken as 0.1 eV. The transitions between bands are smeared by 0.1 eV, and their lifetimes, which would smooth peaks and dips, are left out.", "A reflectance is a flat surface's at normal incidence, and the colour is that of its mirror reflection in daylight. They and ε are means over polarisations. The film is free-standing and has that mean ε, and the sunlight is AM1.5G. The sphere is far smaller than the wavelength, and a value for a range is a mean over photon energy.", "The lowest plasmon is taken as the first energy at which ε₁ rises through zero with an ε₂ under 2, or under 5 if that zero is sharp. The strongest peak of energy loss can lie far higher. Over 8 eV ε₁ often grazes zero, so the plasmon can be many eV wide, and another zero could have counted. Its energy hasn't been tested against measurement."], "structure": {"cell": {"a": 4.107, "c": 4.637}, "sites": [["Hf", "1a", 0, 0, 0], ["Nb", "2e", 0, 0.5, 0.5], ["Sn", "1c", 0.5, 0.5, 0]], "relaxed_in": "r²SCAN", "starting_structure": "a calculated one from the Alexandria database"}, "values": {"unscreened_plasma_energy_of_free_electrons_eV": 4.23, "least_unscreened_plasma_energy_over_polarisations_eV": 4.16, "polarisation_of_plasmon_and_onset": "none, as they are those of the mean ε", "lowest_plasmon_eV": 18.76, "interband_onset_eV": null, "reflectance_percent": {"450 nm": 57, "550 nm": 57, "633 nm": 57, "650 nm": 57}, "permittivity_at_633_nm": {"ε1": 2.0, "ε2": 26}, "interband_ε2": {"0.5 eV": 56, "0.75 eV": 46, "1 eV": 34, "1.25 eV": 33, "1.5 eV": 32, "2 eV": 25, "3 eV": 17, "5 eV": 7.4}, "colour_CIELAB": {"L*": 80, "a*": -1, "b*": 0, "C*": 1}, "sunlight_absorbed_by_an_opaque_piece_percent": 40, "daylight_through_a_10_nm_film_percent": 17, "width_of_hyperbolic_range_eV": 0.0, "absorption_of_a_small_sphere_in_water_um2_per_um3": {"400 to 700 nm": 12, "700 to 1350 nm": 4.3}, "mean_interband_ε2_from_800_to_2500_nm": 39}, "ground_state": {"method": "r²SCAN", "program": "dft", "energy_above_hull_meV_per_atom": 59, "magnetic_order": "none"}, "notes_on_the_results": {"notes": ["The free electrons' plasma energy is 4.23 eV (4.3 across c and 4.2 along c). The mean ε₁ first rises through zero at 1.05 eV, but with an ε₂ of 35 that is too damped to count as a plasmon. The lowest zero that is sharp, or has little loss, is the plasmon at 18.76 eV.", "Up to 8 eV, the mean ε₂ of the transitions between bands has a local peak of 12 at 6.0 eV. It is already over 1 at 0.3 eV, the lowest energy that is looked at, so no onset is given. A clear window, in which it stays under 1 just above the plasmon, is looked for only where the plasmon lies under 5 eV.", "At 633 nm, depending on the polarisation, it reflects 58% across c and 55% along c, a contrast of 3 points.", "Between 0.5 and 5 eV, a small sphere of it in water absorbs with its most prominent peak at 4.88 eV, where its cross-section for each volume is 67 μm² per μm³ and ε is −1.9 + 6.9i. The sphere's plasmon needs ε₁ near −3.5 and a small ε₂.", "From 0.80 eV to 1.76 eV, ε₁ is negative for one polarisation and positive for another, and that is the widest of several such stretches. But to count as hyperbolic it has to be larger in size than ε₂ in both, and no such range is 0.05 eV wide. Within that stretch it comes nearest at 0.91 eV, where ε is −13 + 47i across c and 7.3 + 26i along c."]}, "run_times": {"this_property": ["r²SCAN single point with independent-particle optics (4 atoms, 768 k-points, 384-point k-mesh for the optics, 73 bands, k·p interpolation between the k-points): 47 s on 4 vCPUs (Intel Xeon)."]}}